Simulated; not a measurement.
{"formula": "YMg", "space_group": "Pm-3m", "property": "the elastic constants, and the bulk, shear and Young's moduli", "method": {"name": "small strains, starting from the crystal as relaxed in PBEsol", "program": "our DFT code", "run_in": "PBEsol", "as_run": ["Our DFT code strained the relaxed crystal, in PBEsol."], "in_general": "The cell is strained slightly along each independent direction, its atoms are relaxed, and the elastic constants are read from the stresses, in the ground state's own method and magnetic order. The moduli are Hill's means for a dense polycrystal at 0 K. They say how a perfect crystal gives at first, and nothing of when it yields or breaks. Our DFT code, VASP or ABINIT gives the forces and stresses, and our own scripts fit the constants to them. Outside our DFT code they also relax the atoms, and they correct VASP's stress for its cutoff."}, "notes": ["Our DFT code strained the relaxed crystal, in PBEsol."], "caution": "Some of these results are doubtful; see the notes after them.", "values": {"bulk_modulus_in_GPa": 42, "shear_modulus_in_GPa": 21, "Young's_modulus_in_GPa": 54}, "structure": {"cell": {"a": 3.759}, "sites": [["Y", "1a", 0, 0, 0], ["Mg", "1b", 0.5, 0.5, 0.5]], "relaxed_in": "PBEsol", "starting_structure": "a measured one from the Crystallography Open Database"}, "notes_on_the_results": {"notes": ["Elastic constants in GPa (atoms relaxed under strains of about 2%): C₁₁ = 52.6, C₁₂ = 36.8, C₄₄ = 39.8.", "A polycrystal, by Hill's mean: bulk modulus 42.0 GPa, shear modulus 21.2 GPa, Young's modulus 54.4 GPa, Poisson's ratio 0.28. The crystal is so anisotropic that the mean is only a rough guide, since Reuss's and Voigt's bounds put the shear modulus between 15.3 and 27.0 GPa."]}, "run_times": {"this_calculation": ["Our DFT code, PBEsol relaxation in a fixed cell for the elastic constants, 2 runs (2 atoms, 22×22×22 k-mesh, 1 step): 4 to 5 s each on 16 vCPUs."]}}